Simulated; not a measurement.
{"material": "amorphous Si₅₀Y₄₁Al₉ oxide", "family": "silicate, aluminate and oxynitride glasses", "design": {"Al": 9, "Mg": 0, "Sr": 0, "La": 0, "Y": 41, "Sc": 0, "Ta": 0, "Ti": 0, "nitrogen": 0}, "nominal_atomic_percent": {"Si": 18.18, "Y": 14.91, "Al": 3.27, "O": 63.64}, "method": "A learned potential (a NEP fitted to r²SCAN) cooled 16 melts of about 397 atoms from 3782 K at 7 K/ps in LAMMPS. Anions were kept from pairing in the melts, and any percentage of N in the name is of the anions. The densities and neighbours are the potential's, at 300 K, over the 16 that stayed amorphous. The mean coordination counts the anions around a cation, which lie within 2.4 Å of Al, 2.1 Å of Si and 3 Å of Y. The neighbours are counted in the same way. The rest are means over small cells, which the potential quenched faster. r²SCAN in the DFT code relaxed the atoms without spin, in a cell whose volume the potential had set, and HSE06 was run on the result. A gap lies between a cell's highest filled and lowest empty levels at Γ, so tail and defect states count. The formation energy is from the elements' crystals and O₂ and N₂ molecules, with no correction. The quench is many orders of magnitude faster than any real melt's, and the glass has no hydrogen or pores, so a deposited film may be denser or lighter. This composition may crystallise or unmix when it is really melted.", "check_against_measurements": {"summary": "This method's density was compared with 56 measurements on bulk silicate, aluminate and oxynitride glasses, of which 23 were new after the potential's last refit. It was 4% low on average and 11% low at worst, in the only glass with Ta, and a change between two glasses was off by 3.7% (root mean square). Only one glass had Ti, and every one with nitrogen also had Mg, Sr, Sc, Y or La. The number density is the same quantity over the known mean mass, so it has the same errors. No deposited film was compared, and nor was any gap, formation energy or coordination number.", "properties": {"density": {"bar": "met", "least_change_taken_as_resolved": "8%"}, "number density": {"bar": "met", "least_change_taken_as_resolved": "8%"}}}, "density_g_per_cm3": {"mean": 3.61, "standard_error": 0.012}, "atoms_per_nm3": {"mean": 73.895, "standard_error": 0.239}, "mean_coordination": {"mean": 5.102, "standard_error": 0.013}, "formation_energy_ev_per_atom": {"mean": -3.295, "standard_error": 0.008}, "r2scan_gap_ev": {"mean": 4.613, "standard_error": 0.069}, "hse06_gap_ev": {"mean": 5.677, "standard_error": 0.07}, "each_glass_density_g_per_cm3": [3.674, 3.562, 3.614, 3.574, 3.664, 3.624, 3.57, 3.564, 3.646, 3.523, 3.619, 3.611, 3.632, 3.66, 3.557, 3.663], "neighbours": {"Al": {"O": {"number": 4.188, "distance_angstrom": 1.787}}, "Si": {"O": {"number": 4.01, "distance_angstrom": 1.636}}, "Y": {"O": {"number": 6.636, "distance_angstrom": 2.375}}}, "small_cells": {"asked": 6, "relaxed": 6, "with_hse06": 6, "whose_relaxation_ended_early": 0, "with_crystalline_order": 0}, "run_times": ["a learned potential's quench at 7 K/ps in LAMMPS, 4 melts to a run, 4 runs (396 to 399 atoms): 3,747 to 5,920 s each on 4 vCPUs (AMD EPYC).", "a learned potential's quench of 6 small cells in LAMMPS (80 atoms): 313 s on 4 vCPUs (AMD EPYC).", "r²SCAN relaxation, 6 runs (77 to 80 atoms): 24 to 135 s each on 16 vCPUs (Intel Xeon).", "r²SCAN single point, 6 runs (77 to 80 atoms): 5 to 13 s each on 16 vCPUs (Intel Xeon).", "HSE06 single point, 6 runs (77 to 80 atoms): 16 to 34 s each on 16 vCPUs (Intel Xeon)."]}